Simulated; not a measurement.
{"formula": "CsZr2(AsO4)3", "space_group": "R-3c", "property": "electronic permittivity and Born charges", "method": {"name": "HSE06 perturbation theory, with the ions held, on the structure from r²SCAN", "program": "dft", "known_error": "In our tests of HSE06 on 19 crystals without moments, the electronic permittivity was typically 2% from the measured one, and at worst 35% too low."}, "notes": ["The indices and the reflectance, at normal incidence, hold well below the gap and above the vibrations, and the polarisability is by Clausius and Mossotti's relation. A single permittivity is a mean over directions, and the single index and the reflectance follow from the mean electronic permittivity. The principal indices are listed lowest first, and the birefringence is their spread.", "Tensors have x along a and y in the plane of a and b, and a Born tensor is that of the atom at its site's listed position, with a row for each direction of the field. An element's sites are numbered in the structure's order.", "The structure's stability wasn't tested in HSE06.", "The remaining notes are on the crystal's structure and ground state.", "The gap in r²SCAN is typically 20 to 30% too narrow, by our tests."], "structure": {"cell": {"a": 8.919, "c": 25.865}, "sites": [["Cs", "6b", 0, 0, 0], ["Zr", "12c", 0, 0, 0.1513], ["As", "18e", 0.2765, 0, 0.25], ["O", "36f", 0.0314, 0.1998, 0.8966], ["O", "36f", 0.0738, 0.2135, 0.1997]], "relaxed_in": "r²SCAN", "starting_structure": "a calculated one from the Materials Cloud three-dimensional crystals database, as copied in the data set Massive Atomic Diversity"}, "values": {"electronic_permittivity": 2.97, "refractive_index": 1.72, "principal_refractive_indices": [1.708, 1.708, 1.754], "birefringence": 0.045, "reflectance_below_the_gap": 0.071, "electronic_polarisability_Å3_per_formula_unit": 28.1, "electronic_permittivity_tensor": [[2.92, 0, 0], [0, 2.92, 0], [0, 0, 3.07]], "born_charges_e": [{"site": "Cs", "mean": 1.35, "tensor": [[1.22, -0.02, 0], [0.02, 1.22, 0], [0, 0, 1.6]]}, {"site": "Zr", "mean": 5.79, "tensor": [[5.53, -0.44, 0], [0.44, 5.53, 0], [0, 0, 6.32]]}, {"site": "As", "mean": 4.14, "tensor": [[4.39, 0, 0], [0, 3.94, -0.61], [0, -0.51, 4.08]]}, {"site": "O1", "mean": -2.22, "tensor": [[-1.4, 0.8, 0.47], [0.83, -3.21, -1.19], [0.5, -1.15, -2.04]]}, {"site": "O2", "mean": -2.01, "tensor": [[-1.45, 0.58, 0.64], [0.45, -2.2, -1.07], [0.52, -1.04, -2.37]]}]}, "ground_state": {"method": "r²SCAN", "program": "dft", "energy_above_hull_meV_per_atom": 0, "magnetic_order": "none"}, "run_times": {"this_property": ["HSE06 single point (36 atoms, 9 k-points): 24 s on 16 vCPUs (AMD EPYC).", "HSE06 DFPT permittivity and Born charges with their ground state (36 atoms, 9 k-points, further k-points of its own for the field's response): 78 s on 32 vCPUs (AMD EPYC).", "Together these used 48 vCPU-minutes."]}}